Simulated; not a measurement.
{"formula": "In2S3", "space_group": "R-3c", "property": "point defect", "of": {"defect": "N on S's site"}, "method": {"name": "r²SCAN supercell at one k-point, searched from several starting structures in PBEsol, corrected for its size, and set against HSE06's band edges", "program": "VASP 6.6.1, with our DFT code for the band edges and the permittivity, and pydefect 0.10.1 for the correction", "known_error": "Twenty-four acceptors' levels were 0.26 eV from measured ones on average, and mostly too deep; formation energies were 0.5 eV off for Schottky and Frenkel pairs, nearly all in halides, and a like calculation of neutral oxygen vacancies was 0.8 eV off."}, "notes": ["Charges from +3 to −1 were calculated, in a supercell of 50 atoms whose images lie 9.6 Å apart. There, at one mean-value k-point, away from Γ, VASP relaxed 16 defect structures with PBEsol, and then, with r²SCAN, the best at each charge that the defect held. A relaxation stops, often at its first step in the second functional, once it is predicted to gain under 4 meV more in the first or 8 meV in the second, and that gain is counted. One that runs out of steps may have up to 50 meV left. The size correction (after Kumagai and Oba) uses a static permittivity of 17 to 22 by axis.", "N₂ is taken as no richer than at 1000 K and 1 bar, and all else is at 0 K.", "The remaining notes are on the crystal's structure and ground state.", "The measured crystal that matches it was made under high pressure, and may be only metastable at normal pressure.", "A real form can lie above another if it is made at high pressure or temperature. DFT can also misrank two forms, as r²SCAN puts rutile above anatase, and hcp Co above bcc."], "caution": "Some of these results are doubtful; see the notes after them.", "values": {"host_band_gap_eV": 1.39, "stable_charges": null, "transition_levels": [{"charges": "+3/+2", "above_valence_band_eV": 0.78, "below_conduction_band_eV": 0.61}, {"charges": "+2/+1", "above_valence_band_eV": null, "below_conduction_band_eV": null}, {"charges": "+1/-1", "above_valence_band_eV": null, "below_conduction_band_eV": null}], "formation_energy_with_fermi_level_at_valence_band_top_eV": {"+3": 0.68, "+2": 1.46, "+1": null, "-1": 4.12}, "formation_energy_with_fermi_level_in_mid_gap_eV": null, "growth_for_these_energies": {"favours_the_defect": "most", "chemical_potentials_from_elements_at_0_K_eV": {"N": -1.03, "S": -0.81}, "in_equilibrium_with": ["N₂ gas at 1000 K and 1 bar", "solid In₁₁S₁₆ from the Materials Project"]}, "unpaired_electrons": {"+3": 0, "+2": 1, "+1": 0, "-1": 0}}, "structure": {"cell": {"a": 6.6, "c": 17.729}, "sites": [["In", "12c", 0, 0, 0.1456], ["S", "18e", 0.2996, 0, 0.25]], "relaxed_in": "r²SCAN", "starting_structure": "a measured one from the Crystallography Open Database"}, "ground_state": {"method": "r²SCAN", "program": "our DFT code", "energy_above_hull_meV_per_atom": 21, "magnetic_order": "none"}, "notes_on_the_results": {"notes": ["Aligned by the mean electrostatic potential, HSE06's valence-band top lies 0.36 eV below r²SCAN's, and its conduction-band bottom 0.02 eV above r²SCAN's, whose gap is 1.01 eV with the supercell's settings. Unless it is said below, a deep level stays put while those edges move, so its depth changes by that edge's shift.", "At a charge of −1, it has 4 In at 2.18 to 2.32 Å, where S had 4 In at 2.57 to 2.71 Å. At a charge of +2, with one unpaired electron and 80% of the atoms' spin on one N and one S, it has 1 S at 1.64 Å and 2 In at 2.19 to 2.23 Å, where S had 4 In at 2.57 to 2.71 Å (of which 2 In are now 3.76 to 4.85 Å away), and lies 2.1 Å off the site. At a charge of +3, it has 1 S at 1.60 Å and 2 In at 2.21 Å, where S had 4 In at 2.57 to 2.71 Å (of which 2 In are now 3.63 to 4.75 Å away), and lies 2.0 Å off the site, and one S atom has moved 1.6 Å off its site.", "At a charge of +1 it or the atoms near it can rearrange, but the best such structure that was found misses being stable by 0.30 eV where it comes nearest: it has 1 S at 1.78 Å and 3 In at 2.24 to 2.44 Å, where S had 4 In at 2.57 to 2.71 Å (of which 1 In is now 4.47 Å away), and lies 1.5 Å off the site, and one S atom has moved 0.7 Å off its site.", "Not every starting structure settled in the search for a distortion that traps an electron at a charge of +3, so a lower state at a charge of +2 may have been missed.", "These further numbers aren't settled. At a charge of +2 the search for a trapped electron found one that is bound by 0.36 eV, but its level reached the gap's other edge, where this method can't follow it. The distortion that traps the electron costs 0.92 eV, so that its light would peak at 0.11 eV.", "The closed shell at a charge of +1 came out unstable beside a stable open one, from whose structure it wasn't started. So a lower form or spin of it may have been missed, and its energy and levels aren't settled. That charge may be the lowest in mid-gap, so the energy there isn't settled.", "These numbers aren't settled, and are only for information. The charges that came out stable are +3, +2 and −1. With the Fermi level at the valence-band top, the formation energy came out at 2.65 eV at a charge of +1. Counted from the valence-band top, the runs put the level (+2/−1) at 0.89 eV. In mid-gap the formation energy came out at 2.76 eV.", "At a charge of +2 and +3 it has moved so far that it is really an interstitial beside a vacancy. Only the nearest neighbours are listed, so longer bonds may be left out.", "The remaining notes are on the crystal's structure and ground state.", "The crystal lies 21 meV per atom above another structure of this formula, a measured one (COD 4000813) in space group I4_1/amd.", "At its size, the gap in r²SCAN is typically 20 to 40% too narrow, by our tests, and can be under half the real one."]}, "run_times": {"this_property": ["Our DFT code, r²SCAN single point (10 atoms, 50 k-points): 3 s on 4 vCPUs (AMD EPYC 9R45).", "Our DFT code, HSE06 single point with band energies (10 atoms, 4×4×4 k-mesh, bands at 2 k-points): 26 s on 16 vCPUs (AMD EPYC).", "Our DFT code, r²SCAN single point with band energies (10 atoms, 108 k-points, bands at 4 k-points): 4 s on 4 vCPUs (AMD EPYC 9R45).", "Our DFT code, r²SCAN DFPT Γ-point phonons, permittivity and Born charges with their ground state (10 atoms, 100 k-points, 8×8×8 k-mesh for the density and further k-points of its own for the field's response): 2.5 min on 4 vCPUs (Intel Xeon 6975P-C).", "pydefect, finite-size charge corrections, 21 runs: 2 to 3 s each on 4 vCPUs, summing to 49 s.", "Its runs, timed or not, include those on the perfect crystal, and any on an element, but not those behind its hull of competing phases."]}}